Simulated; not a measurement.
{"formula": "SrSnO3", "space_group": "Imma", "property": "point defect", "of": {"defect": "interstitial H"}, "method": {"name": "r²SCAN supercell at one k-point, searched from several starting structures in PBEsol, corrected for its size, and set against HSE06's band edges, with the energies of the states that are stable or nearly so from a larger supercell of 130 atoms", "program": "VASP 6.6.1, with our DFT code for the band edges and the permittivity, and pydefect 0.10.1 for the correction", "known_error": "Hydrogen's levels were 0.07 eV from measured ones on average in eight semiconductors, though in wide gaps it came out deep where a shallow state is also seen; formation energies were 0.5 eV off for Schottky and Frenkel pairs, nearly all in halides, and a like calculation of neutral oxygen vacancies was 0.8 eV off; those tests had no larger supercell."}, "notes": ["Charges from +1 to −1 were calculated, in a supercell of 60 atoms whose images lie 9.9 Å apart. There, at one mean-value k-point, away from Γ, VASP relaxed 16 defect structures with PBEsol, and then, with r²SCAN, the best at each charge that the defect held. A relaxation stops, often at its first step in the second functional, once it is predicted to gain under 4 meV more in the first or 8 meV in the second, and that gain is counted. One that runs out of steps may have up to 50 meV left. The size correction (after Kumagai and Oba) uses a static permittivity of 13 to 22 by axis.", "Only its likeliest places were calculated, so a lower one may have been missed. Only the nearest neighbours are listed, so longer bonds may be left out. HSE06 often makes so wide a gap too narrow, by a few tenths of an eV or, in the widest, by over 2 eV, so levels may lie further from one edge or both than is given, and one just inside the true gap may be missed. The edges' error also passes into the formation energies of charged states, and of those with a shallow or localised carrier.", "The remaining notes are on the crystal's structure and ground state.", "The gap in r²SCAN is typically 20 to 30% too narrow, by our tests."], "caution": "Some of these results are doubtful; see the notes after them.", "structure": {"cell": {"a": 5.717, "b": 8.051, "c": 5.763}, "sites": [["Sr", "4e", 0, 0.25, 0.4927], ["Sn", "4a", 0, 0, 0], ["O", "4e", 0, 0.25, 0.9268], ["O", "8g", 0.25, 0.0402, 0.25]], "relaxed_in": "r²SCAN", "starting_structure": "a calculated one from the Materials Project"}, "values": {"host_band_gap_eV": 3.47, "stable_charges": [1, 0], "transition_levels": [{"charges": "+1/0", "above_valence_band_eV": 3.45, "below_conduction_band_eV": 0.02, "kind": "shallow donor"}], "formation_energy_with_fermi_level_at_valence_band_top_eV": {"+1": -1.63, "0": 1.82}, "formation_energy_with_fermi_level_in_mid_gap_eV": 0.11, "growth_for_these_energies": {"favours_the_defect": "most", "chemical_potentials_from_elements_at_0_K_eV": {"H": -0.71}, "in_equilibrium_with": ["H₂ gas at 1000 K and 1 bar"]}}, "ground_state": {"method": "r²SCAN", "program": "our DFT code", "energy_above_hull_meV_per_atom": 0, "magnetic_order": "none"}, "notes_on_the_results": {"notes": ["The perfect crystal gains by a distortion that a defect or a carrier set off in another calculation, so it is probably unstable at 0 K, and these numbers are for the undistorted form.", "Aligned by the mean electrostatic potential, HSE06's valence-band top lies 0.81 eV below r²SCAN's, and its conduction-band bottom 0.08 eV above r²SCAN's, whose gap is 2.58 eV with the supercell's settings. These values leave out spin–orbit coupling, which hardly changes the ground state's gap. Unless it is said below, a deep level stays put while those edges move, so its depth changes by that edge's shift.", "With r²SCAN, VASP also relaxed the states that are stable or nearly so in a larger supercell, of 130 atoms whose images lie 12.7 Å apart, and corrected them likewise. That changed their energies by −0.02 eV at +1. The results include those changes, while the structures and any other state's energy are the first cell's. Counting from the valence-band top, the first cell alone gave (+1/0) shallow, about 0.017 eV from the conduction-band bottom by a hydrogen-like model.", "The level (+1/0) is shallow: no deeper state of its electron was found by a search that began in PBEsol, and a hydrogen-like model with a calculated band mass of 0.34 free-electron masses binds it by roughly 0.017 eV.", "At a charge of +1, it has 1 O at 0.99 Å.", "With the Fermi level at the valence-band top, the formation energy is 6.88 eV at a charge of −1. By these runs that charge is never stable, and in a larger cell the defect may not keep it.", "H₂ is taken as no richer than at 1000 K and 1 bar, and all else is at 0 K. Steam and hydrogen's other gaseous compounds are counted only as solids at 0 K, so in a crystal that hydrogen reduces easily the true formation energy is higher. With the Fermi level less than 1.63 eV above the valence-band top its energy is below zero, so it would form until it had pushed the Fermi level back.", "Another form of this crystal is 4 meV per atom lower, so this one may be unstable to a distortion that this supercell can't hold."]}, "run_times": {"this_property": ["Our DFT code, r²SCAN single point (10 atoms, 4×4×4 k-mesh): 7 s on 4 vCPUs (AMD EPYC).", "Our DFT code, HSE06 single point with band energies (10 atoms, 4×4×4 k-mesh, bands at 1 k-point): 32 s on 16 vCPUs (AMD EPYC).", "Our DFT code, r²SCAN single point with band energies (10 atoms, 5×5×5 k-mesh, bands at 4 k-points): 8 s on 4 vCPUs (AMD EPYC).", "Our DFT code, r²SCAN DFPT Γ-point phonons, permittivity and Born charges with their ground state (10 atoms, 5×5×5 k-mesh, further k-points of its own for the field's response): 25 s on 16 vCPUs (AMD EPYC).", "pydefect, finite-size charge corrections, 17 runs: 2 to 3 s each on 4 vCPUs (AMD EPYC), summing to 41 s.", "Its runs, timed or not, include those on the perfect crystal, and any on an element, but not those behind its hull of competing phases."]}}